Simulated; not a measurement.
{"guest": "C", "face": "Mo(111)", "about": "C in place of Mo, from the face inwards. That bears on whether it gathers at the face of a growing film of Mo, or is buried in it. The face was cut from the crystal with a = 3.15 Å.", "method": "Plane-wave PAW DFT in VASP 6.6.1, with its usual datasets at 450 eV. rev-vdW-DF2 made the structures, from the proposals of the learned potential PET-MAD. RPBE, BEEF-vdW and r²SCAN+rVV10 are single points on those, with all lengths scaled to each one's own lattice. The face is an ideal one, in a small cell with no other defect, and energies are electronic unless they say otherwise. The slab is Mo36, 9.7 Å thick with its lowest 9 atoms held, in a cell of 0.52 nm² by 23.5 Å. Its k-mesh is 3×3 for structures and 5×5 for energies, which are extrapolated from a Gaussian smearing of 0.2 eV, and have a dipole correction. The slab's runs have no spin, and each state was tested for a magnet from one start in rev-vdW-DF2. As the clean slab relaxed, an atom moved by 0.34 Å from the ideal cut. Against rev-vdW-DF2's, lengths are +0.9% in RPBE, +0.6% in BEEF-vdW, +0.0% in r²SCAN+rVV10. The guest is counted from CH4 less 2 H2, in the gas, and the atom that it replaces from solid Mo.", "search": "One Mo atom was replaced in each of 4 of its planes. At each site, PET-MAD relaxed 32 starts up to 1.5 Å off the site, and DFT the lowest one or two that stayed within 2.4 Å of it and left the other atoms on theirs. Any structure in which whole planes of the film had slid was set aside, even if lower, since these values are for the unfaulted film. The guest may be lower between the atoms, on top of the face, or where a neighbour has filled the site, none of which is sought here, and nor is any barrier.", "known_errors": ["Our check against measurements, mostly quoted ones, had only lone atoms in pure metals, with no halogen and only two on a lattice site. It added the interstitials' zero-point energies. For the deepest H's energy against the enthalpy of solution in the bulk, in 14 cases (H), rev-vdW-DF2 was off by a mean 0.11 eV (24% of their mean size), and by 21% in the changes between them, which met our mark. The first figure is 42% in RPBE, 52% in BEEF-vdW and 23% in r²SCAN+rVV10. For the face's state against the deepest, beside the enthalpy of segregation, in 15 cases (C, S, Si and H), rev-vdW-DF2 was off by a mean 0.29 eV (23% of their mean size), and by 56% in the changes between them, which missed our mark. The first figure is 25% in RPBE, 25% in BEEF-vdW and 30% in r²SCAN+rVV10. Those on a lattice site were off by 0.70 eV (50%) and 0.75 eV (79%), against measurements that we had marked beforehand as weak.", "In random samples, the differences between a case's states and tops moved by a mean 0.01 eV (1% of their mean size) and at most 0.10 eV, in 174 cases, with two more k-points each way in rev-vdW-DF2. Lone atoms' formation energies then moved by a mean 0.01 eV (1% of their mean size) and at most 0.14 eV, in 171 cases. The Bader charges' grid wasn't tested.", "Our DFT code, a second code with its own datasets, differed on the energies between states and tops by a mean 0.02 eV (1% of their mean size) and at most 0.14 eV, in 122 cases, and in r²SCAN+rVV10 by a mean 0.02 eV (1% of their mean size) and at most 0.15 eV, in 122 cases. It didn't repeat the formation energies.", "On lattice sites, a larger slab moved those differences in rev-vdW-DF2 by a mean 0.11 eV (13% of their mean size) and at most 0.53 eV, in 18 cases, and the formation energies by a mean 0.09 eV (5% of their mean size) and at most 0.59 eV, in 20 cases.", "Between the atoms, a larger slab moved those differences in rev-vdW-DF2 by a mean 0.08 eV (4% of their mean size) and at most 0.37 eV, in 9 cases, and the formation energies by a mean 0.05 eV (4% of their mean size) and at most 0.20 eV, in 9 cases.", "With three times the starts, on the same potential, 1 of 119 states and 1 of 15 tops were new or over 0.05 eV lower."], "sites": [{"site_under_the_outermost_atoms_Å": 0.0, "the_guest_lies": "beside or over the vacancy, rather than in it", "formation_energy_eV": {"rev-vdW-DF2": 1.54, "RPBE": 1.91, "BEEF-vdW": 1.64, "r²SCAN+rVV10": 1.75, "range": "0.37 eV, 22% of their mean size", "signs": "agree"}, "energy_over_that_at_5.2_Å_eV": {"rev-vdW-DF2": -2.24, "RPBE": -2.21, "BEEF-vdW": -2.37, "r²SCAN+rVV10": -2.55, "range": "0.34 eV, 15% of their mean size", "signs": "agree"}, "in_rev-vdW-DF2": {"move_off_the_site_Å": 0.97, "height_over_the_clean_face's_outermost_atoms_Å": -0.47, "nearest_neighbours_Å": {"Mo": [2.1, 2.11, 2.13, 2.17]}, "bader_charge_e": -1.15, "largest_move_of_a_film_atom_Å": 0.18, "it_and_its_neighbours_Å": "C 0.00 0.00 -0.47; Mo 0.40 -2.05 -0.69; Mo 0.40 2.06 -0.69; Mo -0.88 0.00 -2.41; Mo 1.88 0.00 -1.54"}}, {"site_under_the_outermost_atoms_Å": 0.7, "the_guest_lies": "beside or over the vacancy, rather than in it", "formation_energy_eV": {"rev-vdW-DF2": 2.13, "RPBE": 2.52, "BEEF-vdW": 2.26, "r²SCAN+rVV10": 2.4, "range": "0.39 eV, 17% of their mean size", "signs": "agree"}, "energy_over_that_at_5.2_Å_eV": {"rev-vdW-DF2": -1.66, "RPBE": -1.6, "BEEF-vdW": -1.74, "r²SCAN+rVV10": -1.9, "range": "0.30 eV, 17% of their mean size", "signs": "agree"}, "in_rev-vdW-DF2": {"move_off_the_site_Å": 0.92, "height_over_the_clean_face's_outermost_atoms_Å": -1.06, "nearest_neighbours_Å": {"Mo": [2.07, 2.1, 2.21, 2.28, 2.3, 2.35]}, "bader_charge_e": -1.27, "largest_move_of_a_film_atom_Å": 1.31, "it_and_its_neighbours_Å": "C 0.00 0.00 -1.06; Mo -0.24 1.94 -0.36; Mo -0.94 -1.57 -0.04; Mo 1.65 -1.40 -1.51; Mo -0.93 -1.50 -2.50; Mo 0.35 0.77 -3.21; Mo -2.20 0.69 -1.52"}}, {"site_under_the_outermost_atoms_Å": 2.5, "the_guest_lies": "beside or over the vacancy, rather than in it", "formation_energy_eV": {"rev-vdW-DF2": 3.43, "RPBE": 3.76, "BEEF-vdW": 3.63, "r²SCAN+rVV10": 3.9, "range": "0.47 eV, 13% of their mean size", "signs": "agree"}, "energy_over_that_at_5.2_Å_eV": {"rev-vdW-DF2": -0.35, "RPBE": -0.36, "BEEF-vdW": -0.37, "r²SCAN+rVV10": -0.4, "range": "0.05 eV, 14% of their mean size", "signs": "agree"}, "in_rev-vdW-DF2": {"move_off_the_site_Å": 1.34, "height_over_the_clean_face's_outermost_atoms_Å": -1.74, "nearest_neighbours_Å": {"Mo": [1.96, 2.07, 2.11, 2.11, 2.17]}, "bader_charge_e": -1.19, "largest_move_of_a_film_atom_Å": 0.42, "it_and_its_neighbours_Å": "C 0.00 0.00 -1.74; Mo -0.57 -0.99 -0.15; Mo 0.68 1.18 -3.30; Mo -1.76 1.16 -1.58; Mo 1.88 -0.94 -1.58; Mo 0.90 1.55 -0.51"}}, {"site_under_the_outermost_atoms_Å": 5.2, "the_guest_lies": "beside or over the vacancy, rather than in it", "formation_energy_eV": {"rev-vdW-DF2": 3.79, "RPBE": 4.12, "BEEF-vdW": 4.01, "r²SCAN+rVV10": 4.3, "range": "0.51 eV, 13% of their mean size", "signs": "agree"}, "in_rev-vdW-DF2": {"move_off_the_site_Å": 1.21, "height_over_the_clean_face's_outermost_atoms_Å": -5.94, "nearest_neighbours_Å": {"Mo": [2.12, 2.12, 2.12, 2.13, 2.17]}, "bader_charge_e": -1.2, "largest_move_of_a_film_atom_Å": 0.21, "it_and_its_neighbours_Å": "C 0.00 0.00 -5.94; Mo -1.93 0.84 -6.10; Mo 1.70 -1.25 -6.10; Mo 0.48 0.82 -7.84; Mo -0.72 -1.24 -4.37; Mo -0.89 -1.53 -7.20"}}], "doubts": ["Some of these results are doubtful; see the notes after them."], "notes_on_the_results": {"doubts": ["The state at 0.7 Å has one of the film's atoms 1.3 Å off its site, so its energy includes that rearrangement.", "The state at 0.7 Å isn't the lowest that was found. A structure with one of the film's atoms moved by over 1.5 Å lies 0.52 eV lower, in rev-vdW-DF2 on the structures' mesh, and such structures weren't sought for themselves.", "The state at 2.5 Å isn't the lowest that was found. A structure with one of the film's atoms moved by over 1.5 Å lies 1.20 eV lower, in rev-vdW-DF2 on the structures' mesh, and such structures weren't sought for themselves."]}, "run_times": ["rev-vdW-DF2 single points on a crystal at several volumes in VASP (1 atoms): 353 s on 16 vCPUs (AMD EPYC).", "RPBE single points on a crystal at several volumes in VASP (1 atoms): 25 s on 16 vCPUs (AMD EPYC).", "BEEF-vdW single points on a crystal at several volumes in VASP (1 atoms): 420 s on 16 vCPUs (AMD EPYC).", "r²SCAN+rVV10 single points on a crystal at several volumes in VASP (1 atoms): 94 s on 16 vCPUs (AMD EPYC).", "a search with the learned potential PET-MAD, 5 runs (36 atoms): 28 to 47 s each on 16 vCPUs (AMD EPYC).", "rev-vdW-DF2 relaxation of a slab in VASP, with the learned potential PET-MAD choosing the steps, 10 runs (36 atoms): 427 to 1,057 s each on 16 vCPUs (AMD EPYC, Intel Xeon).", "rev-vdW-DF2 single point on a slab in VASP, with Bader's charges by critic2, 11 runs (36 atoms): 460 to 1,305 s each on 16 vCPUs (AMD EPYC, Intel Xeon).", "RPBE, BEEF-vdW and r²SCAN+rVV10 single points on a slab in VASP, 5 runs (36 atoms): 1,402 to 3,256 s each on 16 vCPUs (AMD EPYC, Intel Xeon).", "rev-vdW-DF2 test for spin in VASP, 5 runs (36 atoms): 913 to 3,108 s each on 16 vCPUs (AMD EPYC, Intel Xeon).", "rev-vdW-DF2 relaxation of a molecule, and its single points in four functionals, in VASP, 2 runs (2 to 5 atoms): 132 to 153 s each on 16 vCPUs (AMD EPYC)."]}